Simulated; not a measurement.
{"formula": "Sr3NiIrO6", "space_group": "R-3c", "property": "orbital make-up of the electronic states", "method": {"name": "r²SCAN+U (U = 2.4 eV on Ni), with Löwdin's projections of the states", "program": "our DFT code", "known_error": "In our tests on eleven compounds of Cr to Ni, VASP's U, which acts on other orbitals than our DFT code's, gave the d states 1 to 9 points more of the valence edge, in one made the lowest empty state another band's, and moved the d states' centre up by up to 0.4 eV and the anion's p down by up to 0.6 in the five where those were compared, while another choice of orbitals often changes a share by 10 to 60% of itself."}, "notes": ["Our DFT code projects the states on free atoms' orbitals, made orthogonal by Löwdin's method, and our own script averages over energy, so counts and shares are approximate.", "A shell's centre is the mean energy of the middle 80% of its filled states, over all its element's atoms, and its marks are the means around their 10% and 90% points. Its count includes its share of the bonds, so a formally empty shell has one too.", "What a shell has below the lowest energy that is counted, as in the 2s bands of N, O and F, is left out, so its count can be short.", "Energies are from the valence-band top, and states are counted down to −12 eV. A shell may have gaps between its marks, so its centre is a mean and needn't be a level. Weight in a distant band can pull a mark far out, and the centre too.", "The U lowers the filled states of the shell that it acts on and raises the empty ones, so these figures depend on its size.", "The shares of the highest filled and the lowest empty state are means over any states that are degenerate with them. Those within 0.3 eV can differ, since a flatter band nearby can outweigh that state.", "The rest of the states lies in shells that aren't named, such as most elements' outer s, or in no orbital, as between the atoms. Most metals' empty p shells aren't projected on, so their neighbours' counts and shares take in part of that weight.", "The empty d shell of Sr is projected on for the shares, and not for the counts.", "The d shell of Sr is wide enough to take in part of the neighbours' states, so its weight in the filled states can be too high.", "These states are calculated without spin–orbit coupling, which would split Ir 5d, and could mix or swap the make-up of the band edges.", "The remaining notes are on the crystal's structure and ground state.", "The ground state's two gaps alone don't show whether spin–orbit coupling has inverted the bands.", "The magnetic orders were compared without spin–orbit coupling, which is strong on Ir, and can change which is lowest.", "r²SCAN+U can choose the wrong magnetic order, or give one to a crystal that really has none."], "caution": "The crystal's structure or ground state is in some doubt; see the notes after the results.", "values": {"filled_shells": {"Ni 3d": {"electrons_per_atom": 8.2, "centre_eV": -4.34, "lower_mark_eV": -6.4, "upper_mark_eV": -2.3}, "Ir 5d": {"electrons_per_atom": 6.7, "centre_eV": -3.7, "lower_mark_eV": -6.5, "upper_mark_eV": -0.4}, "O 2p": {"electrons_per_atom": 5.2, "centre_eV": -3.73, "lower_mark_eV": -6.1, "upper_mark_eV": -1.7}}, "shares_within_0.3_eV_of_the_valence_band_top_percent": {"Ir 5d": 53, "O 2p": 40, "Sr 4d": 3, "Ni 3d": 1, "the rest": 2}, "shares_within_0.3_eV_of_the_conduction_band_bottom_percent": {"Ir 5d": 58, "O 2p": 35, "Sr 4d": 4, "Ni 3d": 1, "the rest": 3}, "shares_of_the_highest_filled_state_percent": {"Ir 5d": 51, "O 2p": 44, "Ni 3d": 1, "Sr 4d": 1, "the rest": 2}, "shares_of_the_lowest_empty_state_percent": {"Ir 5d": 59, "O 2p": 31, "Sr 4d": 7, "Ni 3d": 1, "the rest": 2}, "other_spins_edge_below_the_valence_band_top_eV": 0.29, "other_spins_edge_above_the_conduction_band_bottom_eV": 1.75, "top_and_bottom_have_opposite_spins": false}, "structure": {"cell": {"a": 9.587, "c": 11.201}, "sites": [["Sr", "18e", 0.3641, 0, 0.25], ["Ni", "6a", 0, 0, 0.25], ["Ir", "6b", 0, 0, 0], ["O", "36f", 0.0247, 0.1734, 0.3856]], "relaxed_in": "r²SCAN+U (U = 2.4 eV on Ni)", "starting_structure": "a calculated one from the Materials Project"}, "ground_state": {"method": "r²SCAN+U", "program": "our DFT code", "energy_above_hull_meV_per_atom": 10, "magnetic_order": "ferrimagnetic"}, "notes_on_the_results": {"notes": ["The remaining notes are on the crystal's structure and ground state.", "A distortion to a lower symmetry strains the crystal by up to 1.0% and shifts atoms by up to 0.06 Å, which is averaged out in the structure that is given.", "The electrons with a U may settle in several states, and this is the lowest that a search found in this cell.", "The crystal has moments on Ir, which has no U, and in our tests on such compounds so narrow a gap in r²SCAN+U was typically a seventh of HSE06's."]}, "run_times": {"this_property": ["Our DFT code, r²SCAN+U single point with density of states, 2 runs (44 atoms, 60 k-points, 324-point k-mesh for the density of states, spin-polarised): 6.0 to 7.0 min each on 16 vCPUs (AMD EPYC).", "Of these, the runs added for the analysis of the shells (methods run: r²SCAN+U) used 96 vCPU-minutes.", "Of these, the runs added for the analysis of the band edges (methods run: r²SCAN+U) used 1.9 vCPU-hours.", "A calculation may also rest on runs that weren't added for it."]}}